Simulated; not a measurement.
{"formula": "VMo6", "space_group": "R-3m", "property": "relaxed structure and formation energy", "method": {"name": "r²SCAN", "program": "dft", "known_error": "On alloys and other crystals with few anions or none in our tests, it missed measured formation enthalpies by 0.05 eV per atom and volumes by 1.5% on average. Its competing phases and elements may have used one too. Put on one zero, their energies agreed within 0.13 meV per atom in nine of ten, but about one magnetic run in fifty ended in another state."}, "notes": ["A learned potential took the relaxation's first steps, and DFT finished it. No distortion of lower symmetry was looked for, except any that an order of spins or orbitals brings, so the crystal may be unstable against one.", "The hull is built from a list of measured and predicted phases of these elements, in the same method. Most of those were relaxed by a learned potential and then loosely by DFT, which in a few left the potential's cell as it was.", "In our tests the cohesive energies of 22 transition metals missed by 0.4 eV per atom on average, and a compound carries its elements' errors in proportion.", "The states at the Fermi level are averaged over about 0.1 eV.", "A label such as Mo1 counts that element's sites, in the structure's order.", "The formation energy is relative to bcc V and bcc Mo.", "Our list of phases has no other structure of this formula, so none was compared."], "values": {"formation_energy_eV_per_atom": -0.065, "energy_above_hull_meV_per_atom": 2, "cohesive_energy_eV_per_atom": 5.56, "band_gap_eV": 0.0, "states_at_fermi_level_per_eV_per_atom": 0.5, "unenhanced_sommerfeld_coefficient_mJ_per_K2_per_mol_of_atoms": 1.17, "density_g_per_cm3": 9.72, "volume_Å3_per_atom": 15.29, "magnetic_order": "none", "dimensions_of_bonding": 3, "is_polar": false, "nearest_neighbours_Å": {"Mo–Mo": 2.68, "V–Mo": 2.7}, "neighbours": {"V": "14 Mo (2 at 2.70, 6 at 2.71 and 6 at 3.11 Å)", "Mo1": "1 V at 2.70 Å and 13 Mo (7 at 2.71 to 2.72 and 6 at 3.13 to 3.15 Å)", "Mo2": "11 Mo (5 at 2.68 to 2.72 and 6 at 3.12 to 3.13 Å) and 3 V at 2.71 Å", "Mo3": "11 Mo (8 at 2.68 to 2.75 and 3 at 3.15 Å) and 3 V at 3.11 Å"}, "lowest_mixture_of_other_formulas": [{"formula": "VMo5", "space_group": "Cmmm", "share_of_atoms": 0.714, "formation_energy_eV_per_atom": -0.078, "structure_is_from": "Alexandria"}, {"formula": "VMo11", "space_group": "Immm", "share_of_atoms": 0.286, "formation_energy_eV_per_atom": -0.041, "structure_is_by_analogy": true}], "energy_above_that_mixture_meV_per_atom": 2}, "structure": {"cell": {"a": 4.424, "c": 18.951}, "sites": [["V", "3a", 0, 0, 0], ["Mo", "6c", 0, 0, 0.1425], ["Mo", "6c", 0, 0, 0.2862], ["Mo", "6c", 0, 0, 0.4273]], "relaxed_in": "r²SCAN", "before_relaxation": {"source": "a calculated one from the Alexandria database", "space_group": "R-3m", "cell": {"a": 4.442, "c": 19.054}, "sites": [["V", "3a", 0, 0, 0], ["Mo", "6c", 0, 0, 0.1423], ["Mo", "6c", 0, 0, 0.2863], ["Mo", "6c", 0, 0, 0.4273]]}}, "notes_on_the_results": {"notes": ["The relaxed crystal is itself among the listed phases, one from Alexandria.", "No lower state came from starting with parallel or opposed spins."]}, "run_times": {"relaxation_and_ground_state": ["The learned potential PET-OMat, first guess at the structure, which DFT may not use (7 atoms): 8 s on 4 vCPUs (AMD EPYC).", "r²SCAN single point, 9 runs: from 6 s (7 atoms, 108 k-points, spin-polarised) to 18 s (14 atoms, 169 k-points, spin-polarised, light settings) on 4 vCPUs (AMD EPYC), summing to 85 s.", "r²SCAN single point, 2 runs (14 atoms, spin-polarised, light settings): 11 s (196 k-points) and 13 s (160 k-points) on 16 vCPUs (AMD EPYC).", "r²SCAN relaxation (7 atoms, 392 k-points, 5 steps): 12 s on 4 vCPUs (AMD EPYC).", "r²SCAN single point with band energies (7 atoms, 500 k-points, bands at 213 k-points): 16 s on 4 vCPUs (AMD EPYC).", "Together these used 14 vCPU-minutes."]}}